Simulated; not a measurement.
{"formula": "HgCd3Te4", "space_group": "P-4m2", "property": "Raman spectrum", "method": {"name": "harmonic modes at Γ, from force constants by displacements in r²SCAN+rVV10, and Born charges and Raman tensors by perturbation theory in r²SCAN, with Placzek's formula for a powder's areas at 532 nm and 300 K, off resonance", "program": "The DFT code, with our own scripts for the modes, their symmetries and their areas", "known_error": "In our tests on 40 insulators, half of 110 measured Raman lines were met within 1.4%, and nine in ten within 7%; the line of largest area was the one that is measured strongest in 8 of 10 crystals (whose spectra we took from memory), and no efficiency was set against a measured one."}, "notes": ["Strongest means of largest area. Widths aren't calculated, and a narrow line may stand taller.", "Only a few kinds of bond are examined in naming a mode's motion, so it may also stretch others.", "The values leave out spin–orbit coupling.", "The remaining notes are on the crystal's structure and ground state.", "The ground state's two gaps alone don't show whether spin–orbit coupling has inverted the bands.", "Without spin–orbit coupling, a narrow gap in r²SCAN+rVV10 of a compound of Sb, Te, Hg or Tl can be too wide as well as too narrow.", "With spin–orbit coupling a gap in r²SCAN+rVV10 is usually too narrow, unless the bands are inverted, so it needn't be nearer the real one than the gap without."], "caution": "Some of these results are doubtful; see the notes after them.", "values": {"lines_allowed_by_symmetry": 14, "strongest_line_cm-1": 75, "strongest_line_percent_of_area": 25, "strongest_line_efficiency_1e-9_per_cm_per_sr": 250, "total_efficiency_1e-9_per_cm_per_sr": 1000, "lines": [{"frequency_cm-1": 21, "symmetry": "E", "area_percent_of_strongest": null, "kinetic_energy_and_motion": "Hg 54%, Te 28%, Cd 18%"}, {"frequency_cm-1": 31, "symmetry": "E", "area_percent_of_strongest": null, "kinetic_energy_and_motion": "Cd 56%, Te 43%"}, {"frequency_cm-1": 32, "symmetry": "E", "area_percent_of_strongest": null, "kinetic_energy_and_motion": "Cd 57%, Te 43%"}, {"frequency_cm-1": 66, "symmetry": "B2", "area_percent_of_strongest": 33, "kinetic_energy_and_motion": "Hg 43%, Te 37%, Cd 20%"}, {"frequency_cm-1": 75, "symmetry": "A1", "area_percent_of_strongest": 100, "kinetic_energy_and_motion": "Te 52%, Cd 48%"}, {"frequency_cm-1": 113, "symmetry": "B2", "area_percent_of_strongest": 37, "kinetic_energy_and_motion": "Cd 38%, Hg 33%, Te 29%; stretches Hg–Te"}, {"frequency_cm-1": 120, "symmetry": "E", "area_percent_of_strongest": 50, "kinetic_energy_and_motion": "Te 70%, Hg 25%; stretches Hg–Te"}, {"frequency_cm-1": 130, "symmetry": "A1", "area_percent_of_strongest": 25, "kinetic_energy_and_motion": "Te 100%"}, {"frequency_cm-1": 136, "symmetry": "B2", "area_percent_of_strongest": 28, "kinetic_energy_and_motion": "Cd 63%, Te 36%; stretches Cd–Te"}, {"frequency_cm-1": 142, "symmetry": "E", "area_percent_of_strongest": 28, "kinetic_energy_and_motion": "Te 51%, Cd 48%; stretches Cd–Te"}, {"frequency_cm-1": 145, "symmetry": "E", "area_percent_of_strongest": 8, "kinetic_energy_and_motion": "Te 56%, Cd 44%; stretches Cd–Te"}, {"frequency_cm-1": 148, "symmetry": "E", "area_percent_of_strongest": 26, "kinetic_energy_and_motion": "Te 60%, Cd 40%; stretches Cd–Te"}, {"frequency_cm-1": 151, "symmetry": "B2", "area_percent_of_strongest": 25, "kinetic_energy_and_motion": "Te 50%, Cd 46%; stretches Cd–Te"}, {"frequency_cm-1": 157, "symmetry": "A1", "area_percent_of_strongest": 39, "kinetic_energy_and_motion": "Cd 52%, Te 48%; stretches Cd–Te"}], "optical_modes_by_where_symmetry_allows_them": {"Raman": "3A1", "Raman and infrared": "4B2 + 7E"}, "mean_electronic_permittivity": 8.76}, "structure": {"cell": {"a": 4.611, "c": 13.03}, "sites": [["Hg", "1a", 0, 0, 0], ["Cd", "1d", 0, 0, 0.5], ["Cd", "2f", 0.5, 0.5, 0.2501], ["Te", "2g", 0, 0.5, 0.1256], ["Te", "2g", 0, 0.5, 0.625]], "relaxed_in": "r²SCAN+rVV10", "starting_structure": "a calculated one from the Alexandria database"}, "ground_state": {"method": "r²SCAN+rVV10", "program": "dft", "energy_above_hull_meV_per_atom": 3, "magnetic_order": "none"}, "notes_on_the_results": {"notes": ["Its lines under 50 cm⁻¹ aren't counted among the strongest, in the shares or in the efficiencies. They lie close to the laser's own line, and their areas go nearly as the inverse square of an unsure frequency. As calculated, and in percent of the strongest line above 50 cm⁻¹, those areas are 1053 at 21, 54 at 31 and 5 at 32 cm⁻¹.", "In the vibration at 75 cm⁻¹, with the largest move of an atom taken as 0.1 Å, the first-order changes of length include −0.02 to +0.04 Å for Cd–Te (2.82 Å long) and −0.04 Å for Hg–Te (2.83 Å long).", "For the three strongest lines above 50 cm⁻¹, the sites with at least 15% of the kinetic energy are: Cd2 (48%), Te2 (27%) and Te1 (25%) in the A1 line at 75 cm⁻¹; Te1 (70%) and Hg (25%) in the E line at 120 cm⁻¹; Cd2 (52%), Te2 (25%) and Te1 (24%) in the A1 line at 157 cm⁻¹. An element's sites are numbered in the structure's order.", "With a least direct gap of only 0.71 eV in r²SCAN+rVV10, the Raman strengths are rough, and in our test a gap of 1.2 eV gave ZnO the wrong strongest line. They grow fast as a gap narrows, so any error in the gap shows in them, and a laser of 2.33 eV that is near the real gap, or above it, gives other strengths, by resonance.", "Polar modes are given at their transverse frequencies, with only the Raman area that is scattered within about 15 cm⁻¹ of those. Their longitudinal and oblique waves scatter at other frequencies, up to 163 cm⁻¹, and are left out of the lines, the total and the shares.", "A separate calculation of its harmonic spectrum, by frozen waves, found no imaginary mode at its own wavevectors."]}, "run_times": {"this_property": ["r²SCAN+rVV10 finite-difference Γ-point phonons with their ground state (8 atoms, 128 k-points): 71 s on 16 vCPUs (AMD EPYC).", "r²SCAN DFPT permittivity and Born charges with their ground state (8 atoms, 128 k-points, further k-points of its own for the field's response): 31 s on 16 vCPUs (AMD EPYC).", "r²SCAN DFPT Raman tensors and χ⁽²⁾ with their ground state (8 atoms, 50 k-points, 605-point k-mesh for the density and further k-points of its own for the field's response): 14 min on 16 vCPUs (AMD EPYC).", "Together these used 4.2 vCPU-hours."]}}